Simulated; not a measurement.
{"formula": "CoNi", "space_group": "P4/nmm", "property": "Bader charges", "method": {"name": "r²SCAN, with Bader's analysis of the density", "program": "our DFT code", "known_error": "In our tests on over 100 crystals, our DFT code's and VASP's mean charges of an element differed by 0.01 e in the median, and by about 0.3 e at most, in perchlorates, where our DFT code's match a calculation with all the electrons."}, "notes": ["A Bader charge is not an oxidation state: in a salt it's usually smaller, and in an alloy it also counts how the atoms share the space.", "Our own script averages the atoms' charges, and gives any maximum of the density on a bond between two like atoms of a non-metal or metalloid to those atoms.", "Electrons between the atoms, as in an electride, count as an atom's unless the density has a maximum there.", "The remaining notes are on the crystal's structure and ground state.", "r²SCAN puts the magnetic metals Cr, Fe and Co too low in energy beside many of their compounds, so one that has been made can seem unstable, most of all where that element is among its competing phases.", "r²SCAN can give a metal moments that are too large, or that the real one lacks, and can choose the wrong order."], "structure": {"origin_choice": 2, "cell": {"a": 2.47, "c": 6.959}, "sites": [["Co", "2c", 0.25, 0.25, 0.1241], ["Ni", "2c", 0.25, 0.25, 0.6264]], "relaxed_in": "r²SCAN", "starting_structure": "a calculated one from the Alexandria database"}, "values": {"mean_charges_e": {"Co": 0.08, "Ni": -0.08}, "mean_basin_volumes_Å3": {"Co": 10.5, "Ni": 10.8}}, "ground_state": {"method": "r²SCAN", "program": "our DFT code", "energy_above_hull_meV_per_atom": 27, "magnetic_order": "ferromagnetic"}, "notes_on_the_results": {"notes": ["The remaining notes are on the crystal's structure and ground state.", "The crystal lies 27 meV per atom above another structure of this formula, one from our own calculations in space group Pmma."]}, "run_times": {"this_property": ["Our DFT code, r²SCAN single point with Bader charges (4 atoms, 5,054 k-points, spin-polarised): 1.7 min on 4 vCPUs (AMD EPYC)."]}}